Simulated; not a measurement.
{"formula": "Mg3HgS4", "space_group": "P-43m", "property": "lattice thermal conductivity", "of": {"temperature_K": 300}, "method": {"name": "the phonons' Boltzmann equation with three-phonon, four-phonon and isotope scattering, and wave-like tunnelling between branches, on forces from r²SCAN", "program": "The DFT code, phono3py 4.13 and FourPhonon 1.3, with our own scripts for the force constants", "known_error": "In our test of r²SCAN near 300 K on 44 crystals that are bonded in three dimensions, it lay typically 13% above single crystals' measured values and 50% above polycrystals', and one in ten was off by a factor of 2."}, "notes": ["Mg and Hg are ordered here on sites with like surroundings, over which a real sample may mix them at random. The conductivity is the ordered model's. Scattering by disorder is left out, so the disordered alloy's may be several times lower, above all where it mixes unlike masses.", "The conductivity is a mean over directions, for the perfect lattice as it is at 0 K, whether or not that survives to this temperature.", "The force constants were fitted to the forces in 78 randomly displaced supercells, with Born charges found by perturbation theory with r²SCAN.", "The strongest bonds set the cubic forces' share, which says little of a loosely held atom.", "The carriers' medians are weighted by the heat that each mode carries, and that of the free path needn't be the product of the other two. These medians follow whichever modes still carry the heat, so more scattering can raise them.", "Branches are counted from the lowest at each wavevector.", "The phonons' mesh has 1,331 wavevectors, and a listed mode's share of the heat is that of all its equivalent wavevectors together. The modes nearest Γ also stand for the longer waves that the mesh misses, so their shares, and those of the lowest frequencies, depend on the mesh. The four-phonon rates are sampled at random, so the lifetime and share of a mode that is scattered mostly that way can be far off.", "Tunnelling between branches is in the conductivity, and is left out of the shares of the heat and of the medians.", "The grains' walls are taken to scatter every phonon.", "Wavevectors q are in the reciprocal axes of the conventional cell.", "The values leave out spin–orbit coupling.", "The remaining notes are on the crystal's structure and ground state.", "The gap in r²SCAN is typically 20 to 30% too narrow, by our tests."], "values": {"conductivity_W_per_m_K": 5.4, "isotopically_pure_conductivity_W_per_m_K": 5.5, "conductivity_in_100_nm_grains_W_per_m_K": 3.8, "frequency_below_which_heat_is_carried_in_100_nm_grains_cm-1": {"50%": 105, "90%": 176}, "percent_of_heat_by_the_lowest_three_branches_in_100_nm_grains": 19, "lattice_thermal_diffusivity_mm2_per_s": 3.4, "isochoric_heat_capacity_MJ_per_m3_K": 1.58, "heat_carriers": {"median_free_path_nm": 20, "median_speed_km_per_s": 2.4, "median_lifetime_ps": 6.7, "percent_of_heat_capacity_that_carries_half_the_heat": 3.4}, "frequency_below_which_heat_is_carried_cm-1": {"50%": 97, "90%": 159}, "percent_of_heat_by_frequency_cm-1": {"0 to 25": 22, "25 to 50": 13, "50 to 75": 2, "75 to 100": 18, "100 to 125": 22, "125 to 150": 12, "150 to 175": 3, "175 to 200": 3, "200 to 225": 1, "over 225": 4}, "percent_of_heat_by_branch": {"1": 15, "2": 13, "3": 7, "4": 3, "5": 12, "6": 17, "7 to 24": 32}, "modes_that_carry_the_most_heat": [{"branch": 1, "at": "q = (1/11, 0, 0)", "equivalent_wavevectors": 6, "frequency_cm-1": 14, "speed_km_per_s": 2.5, "lifetime_ps": 210, "percent_of_heat": 4.5}, {"branch": 2, "at": "q = (1/11, 0, 0)", "equivalent_wavevectors": 6, "frequency_cm-1": 14, "speed_km_per_s": 2.5, "lifetime_ps": 210, "percent_of_heat": 4.5}, {"branch": 3, "at": "q = (1/11, 0, 0)", "equivalent_wavevectors": 6, "frequency_cm-1": 23, "speed_km_per_s": 3.9, "lifetime_ps": 72, "percent_of_heat": 3.8}, {"branch": 2, "at": "q = (1/11, 1/11, 0)", "equivalent_wavevectors": 12, "frequency_cm-1": 22, "speed_km_per_s": 2.4, "lifetime_ps": 75, "percent_of_heat": 2.6}, {"branch": 1, "at": "q = (2/11, 1/11, 0)", "equivalent_wavevectors": 24, "frequency_cm-1": 22, "speed_km_per_s": 2.1, "lifetime_ps": 59, "percent_of_heat": 2.4}, {"branch": 1, "at": "q = (1/11, 1/11, 0)", "equivalent_wavevectors": 12, "frequency_cm-1": 12, "speed_km_per_s": 1.6, "lifetime_ps": 110, "percent_of_heat": 1.7}, {"branch": 3, "at": "q = (1/11, 1/11, 0)", "equivalent_wavevectors": 12, "frequency_cm-1": 33, "speed_km_per_s": 3.1, "lifetime_ps": 25, "percent_of_heat": 1.6}, {"branch": 1, "at": "q = (2/11, 1/11, 1/11)", "equivalent_wavevectors": 24, "frequency_cm-1": 25, "speed_km_per_s": 1.7, "lifetime_ps": 57, "percent_of_heat": 1.5}], "heat_capacity_weighted_anharmonic_linewidth_percent_of_frequency": 1.6, "cubic_forces_at_classical_thermal_displacements_percent_of_harmonic": 23, "four_phonon_percent_of_heat_carrying_phonons_scattering": 23, "tunnelling_percent_of_conductivity": 4}, "structure": {"cell": {"a": 5.724}, "sites": [["Mg", "3c", 0, 0.5, 0.5], ["Hg", "1a", 0, 0, 0], ["S", "4e", 0.2587, 0.2587, 0.2587]], "relaxed_in": "r²SCAN", "starting_structure": "a calculated one, made by putting other elements into a structure from the Materials Project or the Crystallography Open Database and relaxing it with the learned potential PET-OMat"}, "ground_state": {"method": "r²SCAN", "program": "dft", "energy_above_hull_meV_per_atom": 34, "magnetic_order": "none"}, "notes_on_the_results": {"notes": ["The conductivity would be 36% higher without four-phonon scattering, and 2% lower in the relaxation-time approximation.", "Our own correction for the longest sound waves, which phono3py's mesh samples poorly, gives 8% of the conductivity.", "Tunnelling isn't calculated again for the mean values without four-phonon scattering, with one isotope of each element and in grains, but is held at 0.22 W/(m K).", "By the fitted force constants, the lowest optical mode at Γ is 56 cm⁻¹, with 41% of its kinetic energy on Hg, 33% on S and 26% on Mg; and the lowest mode of the waves that double the cell, at R, is 35 cm⁻¹, with 88% of its kinetic energy on Hg. Under 40 cm⁻¹ the fit can be off by tens of cm⁻¹, and can hide a weak instability.", "A separate calculation of its harmonic spectrum, by frozen waves, found no imaginary mode at its own wavevectors."]}, "run_times": {"this_property": ["Drawing of randomly displaced supercells: 1 s on 4 vCPUs (AMD EPYC).", "r²SCAN single point, 36 runs: from 8 s (32 atoms, 12 k-points) to 18 s (40 atoms, 16 k-points) on 16 vCPUs (AMD EPYC), summing to 6.3 min.", "r²SCAN single point, 46 runs: from 12 s (24 atoms, 12 k-points) to 26 s (40 atoms, 6 k-points) on 4 vCPUs (AMD EPYC), summing to 14 min.", "r²SCAN DFPT permittivity and Born charges with their ground state (8 atoms, 5×5×5 k-mesh, further k-points of its own for the field's response): 29 s on 4 vCPUs (AMD EPYC).", "phono3py and FourPhonon, phonon Boltzmann transport with three-phonon scattering and randomly sampled four-phonon processes, after a fit of force constants to given forces (8 atoms, 1,331 three-phonon q-points): 55 s on 16 vCPUs (AMD EPYC).", "Together these used 2.9 vCPU-hours."]}}